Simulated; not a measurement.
{"formula": "Sr4FeSbO8", "space_group": "Cmmm", "property": "relaxed structure and formation energy", "method": {"name": "r²SCAN+U (U = 2.5 eV on Fe)", "program": "dft", "known_error": "On oxides and halides with a U in our tests, it missed measured formation enthalpies by 0.03 eV per atom and volumes by 1% on average. Its competing phases and elements may have used any of our builds. Put on one zero, their energies agreed within 0.13 meV per atom in nine of ten, but about one magnetic run in fifty ended in another state."}, "notes": ["The values with spin–orbit coupling rest on a further run, with no atom moved and the spins started along c. All the others leave it out.", "The hull is built from a list of measured and predicted phases of these elements, in the same method. Most of those were relaxed by a learned potential and then loosely by DFT, which in a few left the potential's cell as it was.", "The energies of the metals with a U, and of O₂, F₂ and Cl₂, each have a shift that is fitted to measured formation enthalpies.", "A label such as Sr1 counts that element's sites, in the structure's order.", "The formation energy is relative to fcc Sr (ferromagnetic in r²SCAN, unlike the real metal; the moments lower that metal by about 8 meV per Sr atom), Fe's fitted energy, rhombohedral Sb and O₂'s fitted energy.", "Our list of phases has no other structure of this formula, so none was compared.", "Its gap is called direct or indirect in the zone of the magnetic cell, which is twice as large as the crystal's primitive cell and folds its bands.", "In our tests on oxides, the gap in r²SCAN with a U missed measured ones by 0.5 eV on average, and was about as often too wide as too narrow.", "r²SCAN+U can choose the wrong magnetic order, or give one to a crystal that really has none."], "caution": "Some of these results are doubtful; see the notes after them.", "values": {"formation_energy_eV_per_atom": -2.653, "energy_above_hull_meV_per_atom": 0, "band_gap_eV": 2.53, "gap_is_direct": false, "least_direct_gap_eV": 2.58, "density_g_per_cm3": 5.51, "volume_Å3_per_atom": 14.12, "magnetic_order": "antiferromagnetic", "kind_of_order_is_decided_in_this_method": true, "net_moment_μB_per_formula_unit": 0.0, "formation_energy_with_spin_orbit_eV_per_atom": -2.65, "band_gap_with_spin_orbit_eV": 2.52, "dimensions_of_bonding": 3, "is_polar": false, "nearest_neighbours_Å": {"Sb–O": 1.96, "Fe–O": 2.01, "Sr–O": 2.42}, "neighbours": {"Sr1": "9 O (1 at 2.42, 4 at 2.72 and 4 at 2.81 Å)", "Sr2": "9 O (1 at 2.47, 4 at 2.68 and 4 at 2.81 Å)", "Fe": "6 O (4 at 2.01 and 2 at 2.03 Å) [FeO₆ octahedron]", "Sb": "6 O (4 at 1.96 and 2 at 2.01 Å) [SbO₆ octahedron]", "O1": "1 Fe at 2.03 Å and 5 Sr (1 at 2.42 and 4 at 2.81 Å)", "O2": "1 Sb at 2.01 Å and 5 Sr (1 at 2.47 and 4 at 2.81 Å)", "O3": "1 Sb at 1.96 Å, 1 Fe at 2.01 Å (Sb–O–Fe 180°) and 4 Sr (2 at 2.68 and 2 at 2.72 Å)"}, "shortest_distances_of_other_pairs_Å": {"Sr–Fe": 3.34, "Sr–Sb": 3.34, "Sr–Sr": 3.64, "Fe–Sb": 3.96}, "lowest_mixture_of_other_formulas": [{"formula": "Sr6Sb2O11", "space_group": "P1", "share_of_atoms": 0.543, "formation_energy_eV_per_atom": -2.74, "structure_is_by_analogy": true}, {"formula": "Sr3Fe2O6", "space_group": "I4/mmm", "share_of_atoms": 0.314, "formation_energy_eV_per_atom": -2.55, "structure_is_from": "the Materials Project"}, {"formula": "Sr2FeSbO6", "space_group": "C2/m", "share_of_atoms": 0.143, "formation_energy_eV_per_atom": -2.463, "structure_is_from": "the Materials Project"}], "energy_above_that_mixture_meV_per_atom": -12}, "structure": {"cell": {"a": 5.604, "b": 12.591, "c": 5.602}, "sites": [["Sr", "4i", 0, 0.3529, 0], ["Sr", "4j", 0, 0.1445, 0.5], ["Fe", "2a", 0, 0, 0], ["Sb", "2c", 0.5, 0, 0.5], ["O", "4i", 0, 0.161, 0], ["O", "4j", 0, 0.3404, 0.5], ["O", "8o", 0.2523, 0, 0.2543]], "relaxed_in": "r²SCAN+U (U = 2.5 eV on Fe)", "before_relaxation": {"source": "a guess, made by putting other elements into another crystal's structure, and relaxing or resizing it with learned potentials", "space_group": "Cmmm", "cell": {"a": 5.616, "b": 12.546, "c": 5.613}, "sites": [["Sr", "4i", 0, 0.3535, 0], ["Sr", "4j", 0, 0.1443, 0.5], ["Fe", "2a", 0, 0, 0], ["Sb", "2c", 0.5, 0, 0.5], ["O", "4i", 0, 0.1603, 0], ["O", "4j", 0, 0.3398, 0.5], ["O", "8o", 0.2523, 0, 0.2541]]}}, "notes_on_the_results": {"notes": ["A learned potential took the relaxation's first steps, and DFT finished it. Its relaxation looked for no distortion of lower symmetry, except any that an order of spins or orbitals brings. A separate calculation of its harmonic phonons, in the same method, gave an imaginary mode. That may mean that the crystal would distort at 0 K, but in a metal or a magnet it can also be only an error of that calculation. These values are for the structure as given.", "Through its 9 O, Sr1 shares faces with 5 Sr, 2 Fe and 2 Sb, edges with 4 Sr, and corners with 8 Sr and 1 Fe. Through its 9 O, Sr2 shares faces with 5 Sr, 2 Fe and 2 Sb, edges with 4 Sr, and corners with 8 Sr and 1 Sb. Through its 6 O, Fe shares faces with 8 Sr, and corners with 2 Sr and 4 Sb. Through its 6 O, Sb shares faces with 8 Sr, and corners with 2 Sr and 4 Fe.", "The relaxed crystal is itself among the listed phases, one built by analogy with a form of Sr₄FeTaO₈.", "Occupations of the d shells' natural orbitals, out of 1 for each spin, with U = 2.5 eV on Fe: Fe, majority 1.00 × 3, 0.99, 0.98 and minority 0.29, 0.21, 0.11 × 2, 0.09."]}, "run_times": {"relaxation_and_ground_state": ["The learned potential PET-OMat, first guess at the structure, which DFT may not use (14 atoms): 8 s on 4 vCPUs (Intel Xeon).", "r²SCAN+U single point, 11 runs: from 7 s (14 atoms, 36 k-points, light settings) to 21 s (14 atoms, 48 k-points, spin-polarised) on 4 vCPUs (AMD EPYC), summing to 2.4 min.", "r²SCAN+U single point, 4 runs (spin-polarised): from 6 s (28 atoms, 24 k-points, light settings) to 27 s (28 atoms, 128 k-points) on 16 vCPUs (AMD EPYC), summing to 55 s.", "r²SCAN+U relaxation (14 atoms, 48 k-points, spin-polarised, 6 steps): 12 s on 16 vCPUs (AMD EPYC).", "r²SCAN+U single point with band energies, 3 runs (28 atoms, spin-polarised): from 13 s (18 k-points, bands at 10 k-points) to 50 s (128 k-points, bands at 81 k-points) on 16 vCPUs (AMD EPYC), summing to 1.8 min.", "r²SCAN+U+SOC single point with band energies (28 atoms, 18 k-points, bands at 10 k-points): 2.5 min on 16 vCPUs (AMD EPYC).", "Together these used 96 vCPU-minutes."]}}